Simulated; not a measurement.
{"formula": "KUTiO5", "space_group": "C2/c", "property": "magnetic ordering temperature, exchange couplings and magnons", "method": {"name": "r²SCAN+U (U = 1 eV on uranium and 1.4 eV on Ti) fit to collinear orders' energies, with a classical Monte Carlo", "program": "The DFT code and UppASD 6.0.2", "known_error": "Our tests had too few crystals with such spins to give its error."}, "notes": ["These values belong to the calculated collinear order, which may well not be the real one, and another order would have others.", "The couplings are from the energies of collinear orders, with the relaxed crystal held. 16 runs were made, in cells of up to 32 atoms. The k-meshes have 18 to 36 points.", "The Curie–Weiss temperature is much rougher than an ordering temperature, and can have the wrong sign where couplings compete.", "With the same couplings, quantum spins S would have mean-field and Curie–Weiss temperatures (S + 1)/S times as large as these classical ones.", "With a U the couplings and magnons may still be too strong. Classical spins order too low, which can hide that in the temperature.", "The remaining notes are on the crystal's structure and ground state.", "The ground state's moments on uranium are the spins alone, without the orbital moments that spin–orbit coupling brings. The real moments on uranium, and their order, may be quite different, or they may vanish.", "In our tests on UO₂, CeO₂ and CeF₃, the gap in r²SCAN+U was about 1 to 3 eV too narrow (against the measured gaps in Chen and Kaltsoyannis, J. Phys. Chem. C 126, 11426, 2022; Lukens et al., Chemical Science, 2023; and Itoh et al., Journal of Luminescence, 2009).", "With spin–orbit coupling a gap in r²SCAN+U is usually too narrow, so it needn't be nearer the real one than the gap without.", "r²SCAN+U can choose the wrong magnetic order, or give one to a crystal that really has none."], "caution": "Some of these results are doubtful; see the notes after them.", "values": {"neel_temperature_K": null}, "structure": {"cell": {"a": 7.436, "b": 9.794, "c": 7.978, "beta": 114.96}, "sites": [["K", "4e", 0, 0.3323, 0.25], ["U", "4a", 0, 0, 0], ["Ti", "4e", 0, 0.6867, 0.25], ["O", "4e", 0, 0.0661, 0.25], ["O", "8f", 0.09, 0.2041, 0.6145], ["O", "8f", 0.1945, 0.4275, 0.9002]], "relaxed_in": "r²SCAN+U (U = 1 eV on uranium and 1.4 eV on Ti)", "starting_structure": "a calculated one from the Alexandria database"}, "ground_state": {"method": "r²SCAN+U", "program": "dft", "energy_above_hull_meV_per_atom": 34, "magnetic_order": "antiferromagnetic"}, "notes_on_the_results": {"notes": ["Because of the f moments of U, none of the figures below is given as a value.", "They are fitted to E = −Σ J e·e over pairs of unit vectors, so a positive J favours parallel spins. There are 7 couplings, out to 8.0 Å, which take in those of longer bonds. Of the couplings, 1 is too small to tell from none, and taken as none. The fit misses the energies by 0.00 meV per spin, where those energies span 4.6 meV per spin. The spins are U 1.0 μB, by the orders' net moments. Spin–orbit coupling is left out, and the functional describes the f moments of U badly, so what follows may be far from the truth.", "The chief couplings in meV, each with the first atom's number of such neighbours and how their spins lie: U–U −2.27 (2 at 3.99 Å, opposed), +0.01 (2 at 6.15 Å, parallel), 0.00 (2 at 6.15 Å, parallel), 0.00 (4 at 6.42 Å, opposed), 0.00 (2 at 6.79 Å, opposed), +0.03 (2 at 7.98 Å, parallel).", "All of one atom's couplings add up to: U +4.62 meV. In such a sum each counts as positive where it favours this order. In the model, parallel spins lie 4.5 meV per spin above this order, with the structure held.", "This order isn't quite stable in the model, but cooling it in UppASD finds nothing that is lower by a thousandth of its energy.", "In a classical Monte Carlo (UppASD) it orders at 1.4 K, against 18 K in mean field. Its couplings of over a twentieth of the strongest join the spins only into chains. The Monte Carlo's figure then rests on what little holds the order together, and on the shape of the sample that was simulated, so it isn't given as a value. Whether and where the real crystal orders would also depend on quantum fluctuations and on the anisotropy, which is left out. The Curie–Weiss temperature is −17 K for these classical spins.", "Magnons, by UppASD's linear spin-wave theory without anisotropy: their band is 9.4 meV wide, and long waves travel at 5.6 km/s in the fastest direction. The long waves' speed in the slowest direction couldn't be settled."]}, "run_times": {"this_property": ["r²SCAN+U single point, 15 runs (spin-polarised): from 16 s (32 atoms, 18 k-points) to 92 s (32 atoms, 24 k-points) on 16 vCPUs, summing to 11 min.", "r²SCAN+U single point (16 atoms, 36 k-points, spin-polarised): 38 s on 4 vCPUs (Intel Xeon).", "UppASD, classical Heisenberg Monte Carlo temperature scan with the model's ground state and spin waves (2 spins and 14 couplings per cell, supercells of some thousands of spins): 18 s on 16 vCPUs (Intel Xeon).", "Together these used 3.0 vCPU-hours."]}}